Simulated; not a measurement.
{"formula": "LiBF4", "space_group": "P3_121", "property": "Pockels effect", "method": {"name": "r²SCAN perturbation theory for χ⁽²⁾, the Raman tensors, the Born charges and the vibrations at Γ, in a clamped cell at 0 K and at low optical frequency", "program": "The DFT code, with our own scripts for combining those by Veithen, Gonze and Ghosez's formula", "known_error": "In our tests on ten bulk crystals with gaps over 1.5 eV in r²SCAN, a main entry was typically 16% from the measured one and 0.6 to 1.3 times it, but three or four times off against films of AlN and GaN, and other entries were rougher."}, "notes": ["r is in Voigt's notation, with x along a and z along c. Symmetry gives the entries that aren't listed, and all change sign in the inverted crystal.", "Each largest value is over all polarisations of the light and directions of the field. The field's sense, which isn't given, is the one that makes r positive, and its parts' signs follow that.", "A field E changes the refractive index n by −n³rE/2.", "A direction in square brackets is a lattice vector's.", "The remaining notes are on the crystal's structure and ground state.", "The gap of a halide in r²SCAN is typically 25 to 35% too narrow, by our tests."], "values": {"largest_r_pm_per_V": 0.09, "largest_n3r_pm_per_V": 0.2, "largest_n3r_over_the_permittivity_along_the_field_pm_per_V": 0.05, "of_the_largest_r": {"light_polarised": "at θ = 57° from z and φ = −30° from x", "field": "along [110]", "electrons_part_pm_per_V": 0.07, "ions_part_pm_per_V": 0.02, "clamped_permittivity_along_the_field": 3.87, "vibrations_that_give_most": [{"frequency_cm-1": 49, "part_pm_per_V": 0.14, "kinetic_energy": "89% on F"}, {"frequency_cm-1": 64, "part_pm_per_V": -0.1, "kinetic_energy": "90% on F"}, {"frequency_cm-1": 547, "part_pm_per_V": 0.09, "kinetic_energy": "82% on F and 11% on Li"}]}, "r_pm_per_V": {"r41": 0.06, "r11": -0.05}, "electrons_parts_pm_per_V": {"r41": 0.0, "r11": -0.1}, "ions_parts_pm_per_V": {"r41": 0.06, "r11": 0.05}, "refractive_indices_for_light_polarised": {"across c": 1.296, "along c": 1.299}}, "structure": {"cell": {"a": 4.815, "c": 10.917}, "sites": [["Li", "3a", 0.4557, 0, "1/3"], ["B", "3b", 0.45, 0, "5/6"], ["F", "6c", 0.0889, 0.6628, 0.2657], ["F", "6c", 0.1529, 0.7418, 0.7983]], "relaxed_in": "r²SCAN", "starting_structure": "a measured one from the Crystallography Open Database"}, "ground_state": {"method": "r²SCAN", "program": "dft", "energy_above_hull_meV_per_atom": 5, "magnetic_order": "none"}, "notes_on_the_results": {"notes": ["The electrons' response keeps r²SCAN's own gap, which is about 9.4 eV on its k-mesh, though a mesh can miss the band edges. The cell is clamped, as above its acoustic resonances, so the part that a piezoelectric strain adds is left out.", "An assumed error of 0.06 eV/Å² in the force constants could change the largest r by about 0.09 pm/V.", "The product n³r is largest for about the same light and field as r.", "The ratio of n³r to the clamped permittivity along the field is largest for about the same light and field as r.", "The remaining notes are on the crystal's structure and ground state.", "The crystal lies 5 meV per atom above another structure of this formula, one from our own calculations in space group Cmcm."]}, "run_times": {"this_property": ["r²SCAN DFPT Raman tensors and χ⁽²⁾ with their ground state (18 atoms, 32 k-points, further k-points of its own for the field's response): 17 s on 16 vCPUs (AMD EPYC).", "r²SCAN DFPT Γ-point phonons, permittivity and Born charges with their ground state (18 atoms, 75 k-points, further k-points of its own for the field's response): 33 s on 16 vCPUs (AMD EPYC).", "Together these used 13 vCPU-minutes."]}}